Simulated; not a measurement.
{"formula": "CH10BN3", "space_group": "I4_1/amd", "property": "electric field gradients and quadrupole couplings", "method": {"name": "r²SCAN+rVV10", "program": "dft", "known_error": "In our tests on 74 crystals, 83 quadrupole couplings of various elements lay typically 10% from the measured ones, and within 25% four times in five, though small ones can be far off."}, "notes": ["The gradients are for atoms at rest. Vzz is the tensor's principal value of largest size. A coupling is the size of eQVzz/h, for the isotope's tabulated quadrupole moment Q (Stone, IAEA, INDC(NDS)-0833, 2021). A site's number counts its element's sites in the structure's order.", "Our tests had no ²H, and no ¹⁴N in a molecule. Where water or a CH₃, NH₃ or NH₄ group turns, a measured coupling is an average, and can be far smaller.", "The remaining notes are on the crystal's structure and ground state.", "In a crystal of molecules, the gap in r²SCAN+rVV10 was typically 35 to 45% narrower than by G₀W₀ in our tests."], "values": {"sites": {"C": {"Vzz_1e21_V_per_m2": 2.65, "asymmetry": 0.06}, "H1": {"Vzz_1e21_V_per_m2": 3.58, "asymmetry": 0.21, "isotope": "2H", "quadrupole_coupling_size_MHz": 0.247, "highest_NQR_line_MHz": 0.198}, "H2": {"Vzz_1e21_V_per_m2": 3.58, "asymmetry": 0.2, "isotope": "2H", "quadrupole_coupling_size_MHz": 0.247, "highest_NQR_line_MHz": 0.198}, "H3": {"Vzz_1e21_V_per_m2": 1.77, "asymmetry": 0.13, "isotope": "2H", "quadrupole_coupling_size_MHz": 0.123, "highest_NQR_line_MHz": 0.096}, "H4": {"Vzz_1e21_V_per_m2": 3.28, "asymmetry": 0.22, "isotope": "2H", "quadrupole_coupling_size_MHz": 0.227, "highest_NQR_line_MHz": 0.182}, "H5": {"Vzz_1e21_V_per_m2": 1.8, "asymmetry": 0.01, "isotope": "2H", "quadrupole_coupling_size_MHz": 0.125, "highest_NQR_line_MHz": 0.094}, "B": {"Vzz_1e21_V_per_m2": -0.2, "asymmetry": 0.74, "Vzz_axis": "at right angles to c", "isotope": "11B", "quadrupole_coupling_size_MHz": 0.198, "highest_NQR_line_MHz": 0.108}, "N1": {"Vzz_1e21_V_per_m2": -8.3, "asymmetry": 0.36, "isotope": "14N", "quadrupole_coupling_size_MHz": 4.1, "highest_NQR_line_MHz": 3.44}, "N2": {"Vzz_1e21_V_per_m2": -8.92, "asymmetry": 0.28, "isotope": "14N", "quadrupole_coupling_size_MHz": 4.41, "highest_NQR_line_MHz": 3.61}}}, "structure": {"origin_choice": 2, "cell": {"a": 6.504, "c": 23.873}, "sites": [["C", "8e", 0, 0.25, 0.0038], ["H", "16h", 0, 0.0603, 0.2597], ["H", "16h", 0, 0.0726, 0.6762], ["H", "16h", 0, 0.0986, 0.1363], ["H", "16h", 0, 0.1143, 0.8229], ["H", "16h", 0, 0.0946, 0.5542], ["B", "8e", 0, 0.25, 0.1669], ["N", "8e", 0, 0.25, 0.8018], ["N", "16h", 0, 0.0726, 0.7185]], "relaxed_in": "r²SCAN+rVV10", "starting_structure": "a measured one from the Crystallography Open Database"}, "ground_state": {"method": "r²SCAN+rVV10", "program": "dft", "energy_above_hull_meV_per_atom": 251, "magnetic_order": "none"}, "notes_on_the_results": {"notes": ["By Löwdin's projections, B's p orbital along the axis of Vzz holds 0.98 electrons, and the two across it 0.95 each on average. These counts move charge from anions to cations, so they compare only between sites with like neighbours, and to about 0.03 electron. In our tests an imbalance of under 0.2 electron followed the gradient poorly.", "The remaining notes are on the crystal's structure and ground state.", "Its volume ends 8% smaller than in the measured structure from which it began. The calculation leaves out thermal and zero-point expansion."]}, "run_times": {"this_property": ["r²SCAN+rVV10 single point with electric field gradients (60 atoms, 72 k-points): 9 s on 16 vCPUs (AMD EPYC).", "r²SCAN+rVV10 single point (60 atoms, 72 k-points): 15 s on 16 vCPUs (AMD EPYC).", "Together these used 6.4 vCPU-minutes."]}}